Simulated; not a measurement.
{"material": "amorphous Al₈₆Nb₉W₅ oxide", "family": "optical oxide films and glasses", "design": {"base": "Al", "second": "W", "second_percent": 5, "third": "Nb", "third_percent": 9, "fourth": null, "fourth_percent": 0}, "nominal_atomic_percent": {"Al": 32.27, "Nb": 3.38, "O": 62.48, "W": 1.88}, "method": "One cell of this glass, which learned potentials quenched from the melt and DFT then relaxed. One cell's values scatter about the glass's. Springs kept the hot anions from pairing. So fast a quench leaves more disorder than a real glass has, and the composition may really crystallise or unmix. VASP then calculated the cells in r²SCAN+rVV10 at one k-point, without spin. A cell counts as relaxed if no force is over 0.15 eV/Å. A learned potential proposes how the ions follow a strain or a field, and directions in which it slides are pinned. That can leave one cell's modulus a fifth too high. The moduli are Voigt's averages, an upper bound. Neighbours are counted within 1.32 times the cation's usual distance to its three nearest anions, and their means are over the cations. The mean bond length averages each kind of bond's median. The formation energy is from the elements' crystals and molecules, whose runs had their own cutoff and k-meshes, with no correction. The electrons' responses are plain r²SCAN's. The spectrum is of independent electrons on a finer mesh, with the empty bands raised by HSE06's shift. Tauc's line is fitted where α is 30,000 to 200,000 per cm, and no gap is given where it ends well below the cells' lowest transitions. The index is at 633 nm, from ε∞ in a finite field, with that spectrum's dispersion.", "check_against_measurements": {"summary": "Against measurements on dense films and bulk glasses of oxides and oxynitrides, this method's mean error, and its root-mean-square error in a change, were: density 1% low and 5% (45 cases); Young's modulus 18% low and 21% (29 cases); index 1% high and 3% (34 cases); dielectric constant κ 3% low and 37% (76 cases); Tauc gap 13% low and 23% (31 cases, and 1 with no value). Over amorphous materials of all sorts, they were 1% high and 2% for 50 bond lengths, and 1% high and 13% for 53 coordination numbers. No formation energy or thermal conductivity was compared.", "properties": {"density": {"bar": "met", "least_change_taken_as_resolved": "12%"}, "Young's modulus": {"bar": "missed, with an error in a change of 21% (23% among films), against a bar of 11% and 64% for predicting no change", "least_change_taken_as_resolved": "26%"}, "refractive index": {"bar": "missed, with an error in a change of 4.1% among films, against a bar of 3.5% and 19% for predicting no change", "least_change_taken_as_resolved": "7%"}, "dielectric constant κ": {"bar": "missed, with an error in a change of 37% (45% among films), against a bar of 15% and 90% for predicting no change", "least_change_taken_as_resolved": "57%"}, "Tauc gap": {"bar": "missed, with an error in a change of 23%, against a bar of 9% and 39% for predicting no change", "least_change_taken_as_resolved": "26%"}, "mean bond length": {"bar": "missed, with an error in a change of 2.7% among films, against a bar of 2% and 22% for predicting no change", "least_change_taken_as_resolved": "4%"}, "mean coordination number": {"bar": "missed, with an error in a change of 13% (15% among films), against a bar of 10% and 69% for predicting no change", "least_change_taken_as_resolved": "17%"}}}, "atoms_in_the_cell": {"Al": 33, "Nb": 3, "O": 63, "W": 2}, "density_g_per_cm3": 3.739, "youngs_modulus_gpa": 140.156, "mean_coordination": 4.763, "mean_bond_length_angstrom": 1.826, "formation_energy_ev_per_atom": -3.1, "bulk_modulus_gpa": 108.726, "shear_modulus_gpa": 54.529, "failures": [], "structure_from_the_learned_potential": {"cubic_cell_side_angstrom": 10.423, "positions_angstrom": {"Al": [[5.345, 10.05, 4.786], [10.025, 5.367, 6.311], [5.218, 1.542, 8.692], [7.945, 8.056, 1.778], [3.838, 9.431, 9.806], [2.004, 4.109, 7.006], [0.813, 5.306, 1.646], [2.244, 6.959, 8.431], [3.151, 10.385, 2.288], [2.195, 7.114, 5.645], [8.818, 1.036, 0.807], [9.771, 4.157, 3.483], [2.596, 3.295, 3.285], [5.361, 4.787, 1.731], [2.438, 0.978, 7.702], [7.279, 9.62, 9.717], [7.214, 5.686, 3.765], [1.515, 1.128, 0.163], [4.883, 7.615, 3.375], [2.171, 7.689, 3.033], [0.183, 9.994, 2.608], [4.276, 2.404, 1.034], [7.2, 1.029, 6.999], [3.428, 6.602, 0.505], [9.304, 2.864, 6.38], [0.463, 9.506, 5.756], [9.927, 0.331, 8.326], [2.619, 1.3, 4.924], [3.163, 4.168, 9.914], [5.848, 9.97, 1.717], [4.523, 2.76, 6.047], [9.224, 1.391, 4.233], [9.746, 7.313, 3.769]], "Nb": [[7.228, 8.087, 6.209], [9.327, 7.563, 8.852], [8.314, 4.429, 0.066]], "O": [[5.535, 3.028, 4.518], [3.023, 2.624, 7.386], [3.844, 0.303, 8.537], [7.842, 1.797, 5.25], [0.243, 3.768, 7.102], [3.586, 7.473, 1.946], [4.237, 0.921, 5.436], [5.019, 4.486, 6.644], [8.568, 1.701, 2.656], [9.31, 5.732, 9.598], [0.174, 0.81, 1.319], [6.626, 10.032, 6.119], [2.619, 5.087, 8.436], [2.593, 7.94, 7.066], [6.289, 8.357, 2.327], [2.847, 3.14, 5.061], [9.182, 6.671, 7.193], [8.291, 4.286, 6.508], [1.458, 5.634, 6.202], [0.707, 7.522, 9.153], [7.787, 8.729, 8.047], [5.474, 9.344, 10.381], [7.869, 4.015, 3.589], [2.449, 2.632, 0.344], [1.083, 1.008, 8.853], [10.09, 2.828, 4.717], [8.293, 6.686, 2.85], [4.687, 2.813, 9.789], [2.46, 1.451, 3.172], [9.404, 8.79, 2.503], [4.569, 0.814, 1.561], [7.032, 6.133, 5.455], [8.63, 2.597, 10.407], [0.83, 8.011, 4.852], [5.807, 2.163, 7.134], [0.743, 6.81, 2.539], [2.046, 5.446, 0.448], [1.154, 4.152, 2.963], [3.258, 7.085, 4.295], [2.616, 10.193, 0.489], [7.423, 10.392, 1.041], [8.107, 7.985, 10.419], [5.654, 8.238, 4.971], [3.895, 3.73, 2.215], [9.628, 4.581, 1.622], [4.49, 5.251, 0.231], [10.291, 0.066, 4.334], [9.774, 5.608, 4.566], [4.29, 9.501, 3.354], [8.646, 8.246, 5.089], [1.704, 0.419, 6.146], [6.973, 5.148, 1.034], [6.281, 6.768, 7.646], [8.967, 1.443, 7.358], [6.089, 2.924, 1.838], [5.56, 5.859, 3.135], [9.104, 10.324, 9.757], [3.344, 7.724, 9.605], [10.236, 9.353, 7.347], [6.711, 0.626, 8.753], [6.299, 0.594, 3.488], [1.776, 9.373, 2.781], [7.04, 4.441, 8.774]], "W": [[6.778, 2.383, 3.439], [6.628, 5.096, 7.144]]}}, "structure_relaxed_by_dft": {"cubic_cell_side_angstrom": 10.416, "positions_angstrom": {"Al": [[5.339, 10.041, 4.783], [10.01, 5.365, 6.319], [5.212, 1.551, 8.68], [7.937, 8.033, 1.788], [3.84, 9.423, 9.794], [1.992, 4.111, 7.021], [0.808, 5.303, 1.642], [2.243, 6.958, 8.415], [3.149, 10.374, 2.286], [2.199, 7.103, 5.64], [8.818, 1.039, 0.801], [9.77, 4.161, 3.486], [2.599, 3.299, 3.277], [5.359, 4.793, 1.723], [2.437, 0.973, 7.694], [7.264, 9.622, 9.711], [7.207, 5.679, 3.779], [1.516, 1.129, 0.159], [4.876, 7.607, 3.372], [2.17, 7.679, 3.027], [0.182, 9.976, 2.597], [4.288, 2.4, 1.035], [7.192, 1.032, 6.994], [3.424, 6.602, 0.497], [9.288, 2.859, 6.378], [0.462, 9.497, 5.749], [9.921, 0.328, 8.321], [2.622, 1.298, 4.915], [3.157, 4.166, 9.912], [5.852, 9.971, 1.721], [4.514, 2.772, 6.037], [9.23, 1.385, 4.229], [9.739, 7.306, 3.777]], "Nb": [[7.218, 8.08, 6.212], [9.317, 7.571, 8.854], [8.312, 4.428, 0.057]], "O": [[5.527, 3.021, 4.509], [3.013, 2.622, 7.377], [3.847, 0.302, 8.524], [7.839, 1.796, 5.238], [0.232, 3.764, 7.103], [3.587, 7.474, 1.938], [4.237, 0.92, 5.435], [4.997, 4.495, 6.633], [8.563, 1.697, 2.654], [9.313, 5.733, 9.594], [0.176, 0.8, 1.313], [6.625, 10.027, 6.111], [2.616, 5.087, 8.433], [2.603, 7.944, 7.051], [6.288, 8.356, 2.334], [2.861, 3.139, 5.046], [9.163, 6.666, 7.199], [8.271, 4.278, 6.503], [1.452, 5.632, 6.209], [0.711, 7.529, 9.136], [7.776, 8.735, 8.048], [5.473, 9.332, 10.374], [7.864, 4.013, 3.595], [2.447, 2.63, 0.339], [1.084, 1.002, 8.844], [10.081, 2.829, 4.718], [8.284, 6.671, 2.862], [4.678, 2.815, 9.779], [2.46, 1.453, 3.162], [9.39, 8.78, 2.504], [4.567, 0.806, 1.561], [7.029, 6.126, 5.466], [8.657, 2.597, 10.391], [0.833, 8.003, 4.847], [5.803, 2.172, 7.12], [0.736, 6.804, 2.539], [2.044, 5.444, 0.451], [1.155, 4.153, 2.961], [3.257, 7.069, 4.288], [2.616, 10.185, 0.484], [7.408, 0.001, 1.028], [8.095, 7.984, 0.006], [5.651, 8.228, 4.97], [3.899, 3.728, 2.209], [9.615, 4.574, 1.628], [4.488, 5.254, 0.228], [10.292, 0.058, 4.324], [9.771, 5.605, 4.574], [4.28, 9.494, 3.363], [8.644, 8.236, 5.09], [1.704, 0.417, 6.137], [6.968, 5.145, 1.026], [6.282, 6.759, 7.658], [8.958, 1.437, 7.354], [6.088, 2.907, 1.827], [5.56, 5.855, 3.136], [9.101, 10.307, 9.751], [3.338, 7.723, 9.591], [10.218, 9.348, 7.335], [6.704, 0.634, 8.741], [6.293, 0.587, 3.48], [1.774, 9.359, 2.77], [7.027, 4.414, 8.784]], "W": [[6.784, 2.378, 3.436], [6.618, 5.081, 7.15]]}}, "run_times": ["melt and quench on the learned potential PET-MAD-S 1.6 (with VASP's single points, to correct its pressure), 6 runs (101 to 102 atoms): 5,245 to 10,788 s each on 4 vCPUs (AMD EPYC).", "r²SCAN+rVV10 relaxation in VASP, 6 runs (101 to 102 atoms): 240 to 647 s each on 16 vCPUs (AMD EPYC).", "r²SCAN response to a field in VASP, 4 runs (101 to 102 atoms): 1,058 to 2,208 s each on 16 vCPUs (AMD EPYC).", "r²SCAN+rVV10 force constants in VASP, 4 runs (101 to 102 atoms): 423 to 700 s each on 16 vCPUs (AMD EPYC, Intel Xeon).", "r²SCAN+rVV10 elastic constants in VASP, 6 runs (101 to 102 atoms): 622 to 1,693 s each on 16 vCPUs (AMD EPYC, Intel Xeon).", "HSE06 levels in VASP, 4 runs (101 to 102 atoms): 159 to 303 s each on 16 vCPUs (AMD EPYC, Intel Xeon).", "r²SCAN optical spectrum in VASP, 4 runs (101 to 102 atoms): 570 to 771 s each on 16 vCPUs (AMD EPYC)."]}